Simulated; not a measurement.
{"formula": "TmPO4", "space_group": "I4_1/amd", "property": "the electronic and static permittivities, Born charges and optical vibrations at Γ", "method": {"name": "the dielectric response, starting from the crystal as relaxed in LDA", "program": "our DFT code", "run_in": "LDA", "as_run": ["Our DFT code calculated the response to a field and the vibrations at Γ by perturbation theory in LDA, for the relaxed crystal."], "by_quantity": ["birefringence: LDA, of the electrons alone, at long wavelengths; in size", "refractive index: LDA, of the electrons alone, at long wavelengths"], "in_general": "Perturbation theory gives the electronic permittivity and, except in most magnets, the Born charges. Where it can't take the ground state's functional, another stands in. Harmonic vibrations give the ions' part. Against measurements, r²SCAN's electronic permittivity was typically 5% off (HSE06's 2%), at worst 31% high or 66% low, and the top frequency 3%. Across 120 crystals, r²SCAN's static permittivity was typically 4% off below 20, and 21% above. Our DFT code gives the electrons' response and force constants. A repeat uses VASP. Our own scripts take slopes where runs give only forces or Berry phases, impose symmetry and sum rules, find the modes, and apply Gonze and Lee's formulas.", "caveats": ["Our PAW files hold the 4f electrons of Tm in the core, as those of a trivalent ion, so its 4f moments and levels are left out unless a method treats that shell by name."]}, "notes": ["Our DFT code calculated the response to a field and the vibrations at Γ by perturbation theory in LDA, for the relaxed crystal."], "structure": {"origin_choice": 2, "cell": {"a": 6.718, "c": 5.886}, "sites": [["Tm", "4a", 0, 0.75, 0.125], ["P", "4b", 0, 0.25, 0.375], ["O", "16h", 0, 0.072, 0.2111]], "relaxed_in": "LDA", "starting_structure": "a measured one from the Crystallography Open Database"}, "values": {"electronic_permittivity": 3.35, "static_permittivity": 8.5, "refractive_index": 1.831, "birefringence": 0.097, "lowest_optical_vibration_at_Γ_in_cm⁻¹": 109, "highest_vibration_at_Γ_without_the_longitudinal_shift_in_cm⁻¹": 1076, "highest_vibration_at_Γ_with_the_longitudinal_shift_in_cm⁻¹": 1197}, "notes_on_the_results": {"notes": ["Electronic permittivity ε∞, with the ions held: 3.23 in the plane of a and b and 3.59 along c, with a mean of 3.35. Well below the gap and above the vibrations, the mean gives a refractive index of 1.831, and the birefringence is 0.097, with the higher index for a field along c.", "Born charges in e, as means over directions: Tm +3.91, P +3.77 (principal values +3.43, +3.43 and +4.44), O −1.92 (principal values −2.92, −1.80 and −1.04).", "Static permittivity, with the ions free and the cell held: 8.05 in the plane of a and b and 9.39 along c, with a mean of 8.49. Of the 5.14 that the ions add to the mean, 2.25 comes from the vibration at 214 cm⁻¹ (kinetic energy 51% O, 33% Tm and 16% P), 1.52 from that at 277 cm⁻¹ (55% O, 35% Tm and 10% P) and 0.56 from that at 997 cm⁻¹ (60% O and 40% P). The polar vibrations' mean frequency, weighted by what each adds and taken over inverse squares, is 266 cm⁻¹.", "Optical vibrations at Γ, without the longitudinal shift, run from 109 to 1076 cm⁻¹, and number 33. The lowest one's kinetic energy is 100% O, and the highest one's 62% O and 38% P. With the field that a long polar wave brings, the highest frequency in any direction is 1197 cm⁻¹, and that vibration's kinetic energy is 54% O and 46% P."]}, "run_times": {"this_calculation": ["Our DFT code, LDA DFPT Γ-point phonons, permittivity and Born charges with their ground state (12 atoms, 4×4×4 k-mesh): 55 s on 4 vCPUs (AMD EPYC)."]}}